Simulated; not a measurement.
{"material": "HfO2 with Zn on 9.38% of the cation sites and compensating vacancies on 4.69% of the O sites, stress-free", "wanted": "its permittivity, stiffness and piezoelectric constants", "series": ["HfO2 with 3 X on cation sites and 3 anion vacancies, in a cell of 32 formula units, stress-free: the element X changes", "Fluorite oxides with 3 Zn on cation sites and 3 anion vacancies, in a cell of 32 formula units, stress-free: the host changes", "HfO2 with n Zn on cation sites and n anion vacancies, in a cell of 32 formula units, stress-free: the number n changes"], "method": "Plane-wave PAW DFT in our DFT code, at 0 K, in a neutral periodic cell of 32 formula units, Hf29Zn3O61, with a smooth cutoff centred at 570 eV (510 in HSE06). Structures were searched with the learned potential PET-MAD, and relaxed on the forces of r²SCAN+rVV10. The cations are in one fixed quasi-random arrangement. Vacancies and guest anions are on the lowest sites that a search of each stress-free phase found. The search for the tetragonal phase leans against forms in which Hf and Zr lose their eighth bond, so such a form can lie lower. The cell's edges are relaxed and its angles held, but for the monoclinic one. Values in r²SCAN, PBEsol, LDA and HSE06 are each relaxed again in that functional, on its own lattice. Gaps are between the last filled and the first empty level on four k-points that include Γ, after a search for lower electronic states. Optical permittivities and Born charges are by perturbation theory, on k-points that our DFT code refines. The ions' harmonic response, the stiffness and the Berry phases are by finite differences on the k-point (¼, ¼, ¼), and in HSE06 on those four points.", "definitions": "Permittivities are relative and at fixed strain, stiffnesses are at fixed field, and piezoelectric constants are the proper ones. All are those of one domain, with no part from moving walls, hopping defects or a change of phase. Axes 1, 2 and 3 are x, y and z, which lie along or near each cell's a, b and c. In the polar phase a is the long axis, and c points along the polarisation as counted from the fluorite structure. The tetragonal phase has a cell like the fluorite's, and its fourfold axis is that of its largest shift, which is usually a. d33f is along c, with the plane across it clamped. A mean is a third of the trace. The effective polar frequency is that at which one vibration with all the Born charges' strength would give the ions' part of the permittivity. The shifts are means along axis 3, for a field or a strain along it, and linearity is tested only there. Coordinations are Hoppe's effective ones.", "known_errors": ["Mean errors of r²SCAN+rVV10 against measurements at room temperature, with marks that were set beforehand: monoclinic and polar fluorites' static permittivity, 17% on 4 values (mark 25%); bulk yttria-stabilised zirconia's static permittivity, 21% on 4 values (mark 20%) and 44% on 1 change with doping, which misses; doped tetragonal and cubic films' static permittivity, 41% on 6 values (mark 25%), which misses; yttria-stabilised zirconia's optical permittivity, 9% on 1 value (mark 10%).", "For HfO2 and its alloys alone, the sizes were off by these amounts: static permittivity −31 to +145% (8 values).", "For ZrO2 and its alloys alone, the sizes were off by these amounts: static permittivity −11 to +27% (6 values); optical permittivity +9% (1 value).", "Laboratories differ by up to about half on these permittivities. Stiffnesses, piezoelectric constants, strained films and uncompensated vacancies weren't checked against measurements.", "Against denser k-meshes, in one or two doped cells, the semilocal permittivities, stiffnesses and e33 moved by 0.2% at most, and the shears' e by under 2%, but the one k-point splits tetragonal HfO2's two equal principal values by up to 6%.", "In 16 polar cells VASP, along our DFT code's patterns of shifts, differed on average by 2.9% in the ions' part of ε33, 3.7% in e33 and 0.6% in C33.", "In 3 doped hafnias, the standard deviation between two or three quasi-random arrangements was 0 to 2% in the monoclinic phase's mean static permittivity, 1 to 5% in the polar one's, 18 to 39% in the tetragonal one's and 7 to 43% in e33.", "In 5 doped zirconias, the standard deviation between two or three quasi-random arrangements was 0 to 1% in the monoclinic phase's mean static permittivity, 1 to 10% in the polar one's, 2 to 7% in the tetragonal one's and 3 to 32% in e33."], "doubts": ["Some of these results are doubtful; see the notes after them."], "phases": {"polar orthorhombic (Pca2₁)": {"mean_static_permittivity": {"r²SCAN+rVV10": 21.9, "r²SCAN": 22.3, "PBEsol": 23.3, "LDA": 22.5, "HSE06": 21.9}, "static_permittivity_11_22_33": {"r²SCAN+rVV10": [19.1, 22.8, 23.7], "r²SCAN": [19.5, 23.6, 23.9], "PBEsol": [20.4, 24.7, 24.9], "LDA": [19.6, 23.6, 24.3], "HSE06": [19.0, 23.0, 23.8]}, "mean_optical_permittivity": {"r²SCAN+rVV10": 4.64, "r²SCAN": 4.61, "PBEsol": 5.04, "LDA": 5.07, "HSE06": 4.32}, "e33_C_per_m2": {"r²SCAN+rVV10": -0.99, "r²SCAN": -0.87, "PBEsol": -0.93, "LDA": -1.08, "HSE06": -0.79}, "e31_C_per_m2": {"r²SCAN+rVV10": -0.36, "r²SCAN": -0.61, "PBEsol": -0.34, "LDA": -0.08, "HSE06": -0.51}, "e32_C_per_m2": {"r²SCAN+rVV10": -0.99, "r²SCAN": -0.95, "PBEsol": -0.95, "LDA": -1.02, "HSE06": -0.88}, "e15_C_per_m2": {"r²SCAN+rVV10": 0.14, "r²SCAN": 0.07, "PBEsol": 0.16, "LDA": 0.27, "HSE06": 0.08}, "e24_C_per_m2": {"r²SCAN+rVV10": 0.75, "r²SCAN": 0.74, "PBEsol": 0.78, "LDA": 0.83, "HSE06": 0.73}, "d33_pm_per_V": {"r²SCAN+rVV10": -2.0, "r²SCAN": -1.5, "PBEsol": -2.0, "LDA": -2.5, "HSE06": -1.4}, "d31_pm_per_V": {"r²SCAN+rVV10": 1.0, "r²SCAN": -0.2, "PBEsol": 1.1, "LDA": 2.6, "HSE06": -0.1}, "d32_pm_per_V": {"r²SCAN+rVV10": -2.2, "r²SCAN": -1.8, "PBEsol": -2.2, "LDA": -2.7, "HSE06": -1.7}, "d15_pm_per_V": {"r²SCAN+rVV10": 2.5, "r²SCAN": 1.4, "PBEsol": 2.8, "LDA": 5.0, "HSE06": 1.6}, "d24_pm_per_V": {"r²SCAN+rVV10": 11.8, "r²SCAN": 11.3, "PBEsol": 13.3, "LDA": 14.4, "HSE06": 11.1}, "d33f_pm_per_V": {"r²SCAN+rVV10": -2.48, "r²SCAN": -2.21, "PBEsol": -2.44, "LDA": -2.63, "HSE06": -1.98}, "C11_C22_C33_GPa": {"r²SCAN+rVV10": [349, 373, 373], "r²SCAN": [335, 370, 373], "PBEsol": [330, 353, 354], "LDA": [360, 374, 370], "HSE06": [327, 374, 376]}, "C23_C13_C12_GPa": {"r²SCAN+rVV10": [128, 114, 142], "r²SCAN": [126, 108, 133], "PBEsol": [123, 110, 135], "LDA": [133, 124, 153], "HSE06": [124, 102, 129]}, "C44_C55_C66_GPa": {"r²SCAN+rVV10": [71, 72, 97], "r²SCAN": [70, 69, 95], "PBEsol": [65, 67, 91], "LDA": [68, 70, 97], "HSE06": [72, 67, 94]}, "Hill_bulk_and_shear_moduli_GPa": {"r²SCAN+rVV10": [205, 92], "r²SCAN": [199, 91], "PBEsol": [195, 86], "LDA": [211, 89], "HSE06": [196, 91]}, "gap_eV": {"r²SCAN+rVV10": 3.86, "r²SCAN": 3.93, "PBEsol": 3.39, "LDA": 3.37, "HSE06": 5.09}, "lattice_constants_A": {"r²SCAN+rVV10": [5.187, 5.017, 5.05], "r²SCAN": [5.204, 5.03, 5.065], "PBEsol": [5.186, 5.017, 5.05], "LDA": [5.136, 4.975, 5.005], "HSE06": [5.204, 5.036, 5.069]}, "what_explains_them_in_r²SCAN+rVV10": {"volume_per_cation_site_A3": 32.85, "density_g_per_cm3": 10.027, "by_element": {"Zn": {"coordination": 4.8, "bond_A": 2.078, "bader_charge_e": 1.37, "mean_born_charge_e": 2.45, "shift_against_O_pm_per_MV_per_cm": 0.99, "shift_against_O_pm_per_percent_of_strain": -1.15}, "Hf": {"coordination": 6.5, "bond_A": 2.12, "bader_charge_e": 2.72, "mean_born_charge_e": 5.13, "shift_against_O_pm_per_MV_per_cm": 0.81, "shift_against_O_pm_per_percent_of_strain": -0.76}, "O": {"coordination": 3.4, "bond_A": 2.117, "bader_charge_e": -1.36, "mean_born_charge_e": -2.56}}, "largest_shear_stress_that_the_held_shape_leaves_GPa": 1.3, "anions'_mean_polar_shift_A": 0.234, "vacancies'_and_guest_anions'_sites": [{"what": "anion vacancy", "bonded_sites": ["Hf", "Hf", "Zn"], "nearest_dopant_A": 2.2, "nearest_vacancy_A": 2.8}, {"what": "anion vacancy", "bonded_sites": ["Hf", "Hf", "Zn"], "nearest_dopant_A": 2.0, "nearest_vacancy_A": 3.0}, {"what": "anion vacancy", "bonded_sites": ["Hf", "Hf", "Zn", "Zn"], "nearest_dopant_A": 2.1, "nearest_vacancy_A": 2.8}], "effective_polar_frequency_per_cm": 293, "ions'_part_of_the_permittivity_33": {"linear": 19.1, "between fields of ±1 MV/cm": 19.1}, "with_the_ions_clamped": {"e33_C_per_m2": 0.5, "C33_GPa": 437}, "ions'_part_of_e33_C_per_m2": {"linear": -1.49, "between strains of ±0.5%": -1.49}}}, "tetragonal (P4₂/nmc)": {"mean_static_permittivity": {"r²SCAN+rVV10": 23.8, "r²SCAN": 24.6, "PBEsol": 25.3, "LDA": 24.3, "HSE06": 23.6}, "static_permittivity's_principal_values": {"r²SCAN+rVV10": [21.2, 24.1, 26.1], "r²SCAN": [21.7, 25.0, 27.1], "PBEsol": [22.7, 25.8, 27.5], "LDA": [22.0, 24.6, 26.2], "HSE06": [20.9, 23.9, 25.9]}, "mean_optical_permittivity": {"r²SCAN+rVV10": 4.64, "r²SCAN": 4.61, "PBEsol": 5.03, "LDA": 5.05, "HSE06": 4.33}, "Hill_bulk_and_shear_moduli_GPa": {"r²SCAN+rVV10": [218, 90]}, "gap_eV": {"r²SCAN+rVV10": 4.55, "r²SCAN": 4.59, "PBEsol": 4.01, "LDA": 4.0, "HSE06": 5.74}, "lattice_constants_A": {"r²SCAN+rVV10": [5.096, 5.063, 5.074], "r²SCAN": [5.111, 5.077, 5.086], "PBEsol": [5.094, 5.062, 5.073], "LDA": [5.047, 5.016, 5.03], "HSE06": [5.112, 5.079, 5.087]}, "share_of_Hf_and_Zr_with_eight_bonds_of_those_that_vacancies_allow": {"r²SCAN+rVV10": 0.39, "r²SCAN": 0.39, "PBEsol": 0.39, "LDA": 0.44, "HSE06": 0.39}, "what_explains_them_in_r²SCAN+rVV10": {"volume_per_cation_site_A3": 32.72, "density_g_per_cm3": 10.067, "by_element": {"Zn": {"coordination": 4.3, "bond_A": 2.025, "bader_charge_e": 1.36, "mean_born_charge_e": 2.33, "shift_against_O_pm_per_MV_per_cm": 1.1}, "Hf": {"coordination": 6.7, "bond_A": 2.13, "bader_charge_e": 2.73, "mean_born_charge_e": 5.15, "shift_against_O_pm_per_MV_per_cm": 0.76}, "O": {"coordination": 3.4, "bond_A": 2.126, "bader_charge_e": -1.36, "mean_born_charge_e": -2.56}}, "largest_shear_stress_that_the_held_shape_leaves_GPa": 0.6, "anions'_mean_tetragonal_shift_along_a_b_c_A": [0.2, 0.01, 0.09], "vacancies'_and_guest_anions'_sites": [{"what": "anion vacancy", "bonded_sites": ["Hf", "Hf", "Hf", "Zn"], "nearest_dopant_A": 2.1, "nearest_vacancy_A": 3.2}, {"what": "anion vacancy", "bonded_sites": ["Hf", "Hf", "Hf", "Zn"], "nearest_dopant_A": 2.1, "nearest_vacancy_A": 3.2}, {"what": "anion vacancy", "bonded_sites": ["Hf", "Hf", "Hf", "Zn"], "nearest_dopant_A": 2.1, "nearest_vacancy_A": 5.2}], "effective_polar_frequency_per_cm": 277, "ions'_part_of_the_permittivity_33": {"linear": 19.3, "between fields of ±1 MV/cm": 19.3}}}, "monoclinic (P2₁/c)": {"mean_static_permittivity": {"r²SCAN+rVV10": 16.9, "r²SCAN": 17.3, "PBEsol": 17.9, "LDA": 17.0, "HSE06": 16.8}, "static_permittivity's_principal_values": {"r²SCAN+rVV10": [14.9, 17.7, 18.0], "r²SCAN": [15.2, 18.3, 18.5], "PBEsol": [15.7, 18.9, 19.1], "LDA": [15.0, 18.0, 18.2], "HSE06": [14.9, 17.6, 17.9]}, "mean_optical_permittivity": {"r²SCAN+rVV10": 4.47, "r²SCAN": 4.44, "PBEsol": 4.83, "LDA": 4.86, "HSE06": 4.16}, "Hill_bulk_and_shear_moduli_GPa": {"r²SCAN+rVV10": [201, 89]}, "gap_eV": {"r²SCAN+rVV10": 3.95, "r²SCAN": 4.02, "PBEsol": 3.51, "LDA": 3.46, "HSE06": 5.2}, "lattice_constants_A": {"r²SCAN+rVV10": [5.274, 5.111, 5.124], "r²SCAN": [5.291, 5.128, 5.135], "PBEsol": [5.274, 5.113, 5.129], "LDA": [5.225, 5.067, 5.087], "HSE06": [5.294, 5.138, 5.135]}, "what_explains_them_in_r²SCAN+rVV10": {"angles_deg": [90.0, 90.0, 99.2], "volume_per_cation_site_A3": 34.08, "density_g_per_cm3": 9.665, "by_element": {"Zn": {"coordination": 5.3, "bond_A": 2.098, "bader_charge_e": 1.38, "mean_born_charge_e": 2.44, "shift_against_O_pm_per_MV_per_cm": 0.87}, "Hf": {"coordination": 6.5, "bond_A": 2.115, "bader_charge_e": 2.71, "mean_born_charge_e": 5.04, "shift_against_O_pm_per_MV_per_cm": 0.51}, "O": {"coordination": 3.4, "bond_A": 2.116, "bader_charge_e": -1.36, "mean_born_charge_e": -2.52}}, "largest_shear_stress_that_the_held_shape_leaves_GPa": 0.6, "vacancies'_and_guest_anions'_sites": [{"what": "anion vacancy", "bonded_sites": ["Hf", "Hf", "Zn"], "nearest_dopant_A": 2.0, "nearest_vacancy_A": 6.1}, {"what": "anion vacancy", "bonded_sites": ["Hf", "Hf", "Zn"], "nearest_dopant_A": 2.0, "nearest_vacancy_A": 3.9}, {"what": "anion vacancy", "bonded_sites": ["Hf", "Hf", "Zn"], "nearest_dopant_A": 2.1, "nearest_vacancy_A": 3.9}], "effective_polar_frequency_per_cm": 337, "ions'_part_of_the_permittivity_33": {"linear": 13.2, "between fields of ±1 MV/cm": 13.2}}}}, "changes": {"from": "HfO2, stress-free", "the polar phase's mean static permittivity": {"r²SCAN+rVV10": 1.0, "r²SCAN": 0.7, "PBEsol": 1.0, "LDA": 1.4, "HSE06": 1.1, "methods_agree_on_the_sign": "yes"}, "the polar phase's e33, in C/m²": {"r²SCAN+rVV10": 0.41, "r²SCAN": 0.4, "PBEsol": 0.41, "LDA": 0.39, "HSE06": 0.51, "methods_agree_on_the_sign": "yes"}, "the polar phase's d33 with its plane clamped, in pm/V": {"r²SCAN+rVV10": 0.94, "r²SCAN": 0.89, "PBEsol": 0.98, "LDA": 1.01, "HSE06": 1.13, "methods_agree_on_the_sign": "yes"}, "the tetragonal phase's mean static permittivity": {"r²SCAN+rVV10": -55.8, "r²SCAN": -97.5, "PBEsol": -60.1, "LDA": -31.9, "HSE06": -57.7, "methods_agree_on_the_sign": "yes"}, "the monoclinic phase's mean static permittivity": {"r²SCAN+rVV10": -0.4, "r²SCAN": -0.3, "PBEsol": -0.3, "LDA": -0.5, "HSE06": -0.2, "methods_agree_on_the_sign": "too close to tell"}}, "r²SCAN+rVV10_structure_of_the_polar_phase": {"cell_A": [[10.374, 0.0, 0.0], [0.0, 10.033, 0.0], [0.0, 0.0, 10.1]], "fractional_positions": {"Zn": "0.9837 0.0121 0.9781; 0.7608 0.4959 0.7529; 0.4687 0.4908 0.4826", "Hf": "0.9844 0.9916 0.5084; 0.0114 0.7578 0.7628; 0.0179 0.7605 0.2537; 0.9788 0.4865 0.9984; 0.9964 0.4834 0.4953; 0.0147 0.2626 0.7490; 0.0196 0.2505 0.2434; 0.7653 0.9859 0.7523; 0.7746 0.9932 0.2455; 0.7483 0.7637 0.0147; 0.7303 0.7734 0.4974; 0.7645 0.4911 0.2586; 0.7370 0.2554 0.0013; 0.7447 0.2483 0.4857; 0.4875 0.9876 0.9989; 0.4808 0.0016 0.5013; 0.5035 0.7538 0.7376; 0.5161 0.7572 0.2490; 0.4878 0.4897 0.0044; 0.5096 0.2529 0.7569; 0.5146 0.2631 0.2540; 0.2583 0.9886 0.7589; 0.2665 0.9890 0.2493; 0.2313 0.7580 0.0033; 0.2310 0.7577 0.5060; 0.2755 0.4914 0.7524; 0.2663 0.4912 0.2468; 0.2313 0.2553 0.0013; 0.2386 0.2602 0.4996", "O": "0.8632 0.8568 0.8781; 0.8768 0.8416 0.6276; 0.8699 0.8606 0.3809; 0.8789 0.8469 0.1369; 0.9052 0.5997 0.8330; 0.9190 0.6004 0.3491; 0.8179 0.5897 0.0852; 0.8774 0.3377 0.8791; 0.8621 0.3825 0.6187; 0.8740 0.3544 0.3711; 0.8817 0.3572 0.1282; 0.9342 0.0846 0.7878; 0.8077 0.0775 0.5645; 0.9328 0.0925 0.3286; 0.8203 0.0919 0.0720; 0.6174 0.8581 0.8699; 0.6208 0.8986 0.6204; 0.6186 0.8975 0.3757; 0.6356 0.8980 0.1232; 0.6555 0.6398 0.6424; 0.6763 0.6577 0.3382; 0.5768 0.6572 0.0713; 0.6209 0.3970 0.8605; 0.6214 0.3952 0.3975; 0.6330 0.3939 0.1301; 0.6770 0.1464 0.8296; 0.5725 0.1788 0.5740; 0.6853 0.1633 0.3138; 0.5637 0.1608 0.0700; 0.3645 0.8525 0.8748; 0.3793 0.8634 0.6257; 0.3677 0.8549 0.3789; 0.3891 0.8538 0.1240; 0.4426 0.5916 0.8308; 0.3443 0.6115 0.5880; 0.4312 0.5910 0.3087; 0.3194 0.5877 0.0679; 0.3698 0.3539 0.8775; 0.3907 0.3590 0.6281; 0.3638 0.3528 0.3700; 0.3829 0.3520 0.1245; 0.4318 0.0846 0.8204; 0.3154 0.0932 0.5745; 0.4370 0.0911 0.3222; 0.3189 0.0837 0.0668; 0.1160 0.8947 0.8835; 0.1281 0.8940 0.6314; 0.1169 0.8950 0.3831; 0.1436 0.8777 0.1400; 0.1789 0.6573 0.8225; 0.0602 0.6538 0.5811; 0.1776 0.6503 0.3372; 0.0668 0.6513 0.0791; 0.1201 0.3999 0.8732; 0.1398 0.3979 0.6243; 0.1185 0.3913 0.3717; 0.1331 0.3927 0.1234; 0.1809 0.1641 0.8175; 0.0583 0.1729 0.5609; 0.1868 0.1574 0.3208; 0.0714 0.1569 0.0716"}}, "notes_on_the_results": {"doubts": ["In every method the tetragonal cell has distorted with the cell's own period, and only 39 to 44% of the Hf and Zr that could have eight bonds keep them. That can halve its permittivity."]}, "run_times": ["one phase's search with PET-MAD, and its r²SCAN+rVV10 relaxations in our DFT code, 6 runs (93 atoms): 1,070 to 6,670 s each on 8 vCPUs (AMD EPYC, Intel Xeon).", "r²SCAN+rVV10 relaxations and responses to fields and strains, for 3 phases, in our DFT code (93 atoms): 9,349 s on 16 vCPUs (Intel Xeon).", "the phases relaxed again in r²SCAN, in our DFT code, with steps from PET-MAD (93 atoms): 183 s on 8 vCPUs (AMD EPYC).", "r²SCAN relaxations and responses to fields and strains, for 3 phases, in our DFT code (93 atoms): 3,388 s on 16 vCPUs (AMD EPYC).", "the phases relaxed again in PBEsol, in our DFT code, with steps from PET-MAD (93 atoms): 160 s on 8 vCPUs (AMD EPYC).", "PBEsol relaxations and responses to fields and strains, for 3 phases, in our DFT code (93 atoms): 1,662 s on 16 vCPUs (AMD EPYC).", "the phases relaxed again in LDA, in our DFT code, with steps from PET-MAD (93 atoms): 245 s on 8 vCPUs (AMD EPYC).", "LDA relaxations and responses to fields and strains, for 3 phases, in our DFT code (93 atoms): 1,479 s on 16 vCPUs (AMD EPYC).", "HSE06 relaxations and responses to fields and strains, for 3 phases, in our DFT code (93 atoms): 492 s on one H200."]}